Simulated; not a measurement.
{"formula": "Y3MgIr2PtZn2", "space_group": "Amm2", "property": "Mössbauer parameters", "of": {"nucleus": "193Ir"}, "method": {"name": "r²SCAN", "program": "dft", "known_error": "These runs use's own PAW data, which differ from the ground state's."}, "notes": ["Spin–orbit coupling is left out, which can move the gradients at and beside Ir and Pt. In our tests it moved some heavy elements' by next to nothing, and Bi's in Bi₂Se₃ by over half."], "structure": {"cell": {"a": 3.921, "b": 12.486, "c": 7.193}, "sites": [["Y", "2a", 0, 0, 0], ["Y", "4d", 0, 0.2106, 0.3958], ["Mg", "2b", 0.5, 0, 0.358], ["Ir", "4e", 0.5, 0.1659, 0.1013], ["Pt", "2a", 0, 0, 0.6064], ["Zn", "4e", 0.5, 0.1278, 0.7213]], "relaxed_in": "r²SCAN", "starting_structure": "a calculated one from the Open Quantum Materials Database"}, "values": {"sites": {"Ir": {"isomer_shift_mm_per_s": 2.12, "quadrupole_splitting_mm_per_s": 3.19, "Vzz_1e21_V_per_m2": 20.2, "asymmetry": 0.37, "Vzz_axis": "along a"}}}, "ground_state": {"method": "r²SCAN", "program": "dft", "energy_above_hull_meV_per_atom": 8, "magnetic_order": "none"}, "notes_on_the_results": {"notes": ["The parameters are for atoms at rest. Velocities are for the γ ray of 73 keV. The splitting has the sign of eQVzz, for the ground level's tabulated quadrupole moment Q of +751 mb (Stone, IAEA, INDC(NDS)-0833, 2021).", "By Löwdin's projections in the DFT code, Ir's d orbitals hold 8.37 electrons, and dxy + dx²−y² − (dxz + dyz)/2 − dz² is +0.02, with z along the axis of Vzz. These counts move charge from anions to cations, so they compare only between sites with like neighbours, and to about 0.03 electron. A positive imbalance makes Vzz more positive, but uneven p orbitals, which aren't counted, often outweigh it.", "The isomer shift is against Ir metal, from the density at the nucleus by a straight line that is fitted to the measured shifts of 7 sites. So few sites make the known error itself unsure, and five of them are complex ions, which we calculated in salts of our own choice."]}, "run_times": {"this_property": ["r²SCAN single point with electric field gradients (9 atoms, 2,304 k-points): 2.6 min on 4 vCPUs (Intel Xeon).", "r²SCAN single point with electric field gradients on a coarser k-mesh as a check (9 atoms, 1,080 k-points): 2.6 min on 4 vCPUs (Intel Xeon).", "r²SCAN single point (9 atoms, 540 k-points): 58 s on 4 vCPUs (AMD EPYC).", "Together these used 25 vCPU-minutes."]}}